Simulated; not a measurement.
{"material": "amorphous C₅₂Si₃₆H₁₂ at 2.365 g/cm³", "nominal_atomic_percent": {"C": 52.0, "H": 12.0, "Si": 36.0}, "how_its_cells_were_made": "Learned potentials (NEPs) cooled 6 melts of about 110 atoms (starting temperature 3500 to 3800 K) at 7.6 to 33 K/ps, at the stated density. Of several coolings of each, the amorphous one of lowest energy was annealed by the learned potential PET-MAD. The amorphous ones were 1 from NEP89 and 5 from the NEP fitted to PBEsol. VASP, in r²SCAN+rVV10 without spin, then relaxed each glass's atoms at 0 K. Springs hindered gas molecules from forming while it was hot. The density is an input. So fast a quench leaves far more dangling bonds than a real film has, and the composition may really crystallise or unmix.", "cell": "Number 1 of 6. One cell's values scatter about the glass's.", "atoms_in_the_cell": {"C": 58, "H": 14, "Si": 40}, "structure": {"method": "A learned potential's quench, last relaxed in r²SCAN+rVV10 by our DFT code.", "cubic_cell_side_angstrom": 10.88, "positions_angstrom": {"C": [[10.51, 10.22, 0.95], [0.69, 1.75, 3.49], [5.25, 9.19, 9.43], [1.85, 5.98, 4.6], [5.34, 0.93, 10.34], [7.82, 9.4, 4.96], [5.63, 3.1, 1.72], [7.58, 3.22, 10.43], [8.7, 7.4, 1.81], [8.46, 4.41, 2.23], [6.45, 7.32, 0.79], [5.38, 0.1, 1.97], [3.16, 6.31, 4.84], [6.26, 5.56, 3.61], [0.94, 4.5, 2.38], [3.56, 1.91, 6.83], [6.32, 7.09, 3.28], [6.29, 1.47, 4.58], [5.01, 7.77, 2.74], [1.88, 0.84, 4.0], [9.45, 5.46, 10.5], [2.84, 9.31, 5.97], [5.35, 4.35, 6.35], [9.21, 0.65, 9.2], [8.23, 10.42, 9.88], [10.55, 2.67, 7.37], [2.65, 2.63, 1.09], [3.49, 3.59, 3.93], [7.34, 5.55, 8.24], [7.26, 7.52, 2.07], [8.1, 1.18, 1.89], [0.38, 5.91, 2.11], [0.4, 2.89, 4.43], [4.6, 0.2, 0.63], [4.73, 8.77, 3.85], [3.52, 5.41, 1.06], [9.41, 6.7, 4.38], [8.39, 3.97, 5.58], [3.47, 9.91, 7.1], [9.16, 0.97, 5.77], [5.44, 7.61, 6.39], [6.64, 2.08, 7.59], [10.44, 2.51, 0.42], [1.66, 0.68, 10.37], [4.84, 0.78, 4.73], [6.43, 0.5, 7.37], [4.36, 6.46, 8.65], [5.19, 8.02, 1.22], [2.28, 1.39, 9.37], [9.65, 3.48, 8.31], [2.45, 8.56, 1.01], [8.26, 8.7, 2.04], [0.3, 8.92, 3.83], [4.54, 3.67, 9.61], [6.32, 5.81, 0.35], [2.47, 0.02, 2.79], [0.76, 10.75, 6.97], [1.41, 4.44, 10.01]], "H": [[6.12, 10.17, 1.9], [1.86, 8.1, 0.2], [1.63, 5.19, 9.24], [9.45, 6.73, 5.49], [0.73, 2.94, 7.46], [3.45, 6.01, 8.2], [0.8, 9.82, 7.55], [8.56, 9.41, 9.58], [10.67, 1.13, 3.32], [10.53, 9.36, 0.25], [4.55, 1.08, 9.57], [9.85, 6.31, 9.94], [6.92, 7.88, 10.85], [9.7, 0.32, 5.08]], "Si": [[2.85, 0.82, 1.06], [4.33, 9.26, 0.17], [9.52, 5.76, 1.44], [6.71, 3.02, 5.87], [0.39, 6.94, 3.8], [0.87, 2.76, 1.75], [6.58, 4.7, 1.92], [8.17, 2.33, 8.91], [4.66, 5.47, 10.3], [6.44, 1.53, 2.6], [4.73, 0.39, 6.56], [2.82, 3.06, 10.13], [4.3, 10.48, 3.37], [1.7, 5.26, 0.84], [9.17, 8.61, 4.01], [7.48, 0.23, 5.61], [3.87, 3.64, 2.06], [4.6, 4.94, 4.72], [3.37, 1.94, 4.87], [10.48, 3.94, 9.99], [2.37, 0.69, 7.65], [6.4, 10.62, 9.24], [7.64, 5.11, 10.04], [8.68, 2.73, 1.14], [8.63, 10.44, 1.13], [10.1, 0.81, 7.43], [3.6, 7.15, 1.66], [4.7, 8.27, 8.04], [10.68, 0.74, 10.56], [4.85, 3.09, 7.73], [1.7, 4.21, 4.03], [8.56, 4.66, 7.34], [8.2, 5.12, 4.04], [5.8, 2.7, 10.74], [6.36, 8.31, 4.82], [1.29, 10.14, 5.18], [1.16, 9.63, 2.13], [3.88, 7.95, 5.28], [5.76, 5.94, 7.36], [9.83, 2.71, 5.59]]}}, "density": {"method": "It's an input.", "g_per_cm3": 2.36}, "pressure": {"method": "The static pressure at that density, in r²SCAN+rVV10 by our DFT code.", "known_error": "It was within 1.5 GPa of VASP's in 19 films. It depends on the quench, and isn't a prediction of a deposited film's stress.", "gpa": -7.7}, "thermal_conductivity": {"method": "Calculated by the harmonic theory of Allen and Feldman, in r²SCAN+rVV10 without spin, by our plane-wave PAW DFT code. That relaxed the cell's atoms again at its volume, to 0.003 eV/Å, and found its force constants by perturbation theory, at 500 eV and the k-point (¼, ¼, ¼). They were interpolated to 4×4×4 wavevectors. The long-ranged forces of the Born charges are left out in this cell, where the filled and empty levels at that k-point, which may be a defect's, lie within 0.5 eV, and the levels there are smeared by 0.05 eV. A mode's diffusivity sums its couplings to the others by the heat flux, and we gave that sum's delta function a Gaussian's standard deviation of 1.7 meV, which is four spacings of the lower half of the modes. The modes have Bose–Einstein statistics, and the structure is frozen at every temperature. Anharmonicity, the long free paths of sound waves, any electrons' heat and a film's interfaces are left out.", "known_error": "It failed its check, and can read far too low. For 17 films of silicon nitride, silicon and carbon at room temperature, it gave a median 0.7 of the measured value, and 0.4 to 1.0 for eight in ten. It told them apart no better than one constant does. Hydrogenated silicon came out at a third of the measured value, and a bulk diamond-like carbon at under a tenth. Three carbon films read 0.8 to 1.5 at room temperature, and 0.4 to 0.9 at 100 K.", "cautions": ["Some of these results are doubtful; see the notes after them."], "at_300_k_w_per_m_k": 1.08, "along_x_y_and_z_at_300_k_w_per_m_k": [1.2, 1.05, 1.0], "by_temperature_w_per_m_k": {"100 K": 0.439, "150 K": 0.693, "200 K": 0.874, "250 K": 0.997, "300 K": 1.08, "400 K": 1.19, "500 K": 1.24, "600 K": 1.28}, "notes_on_the_results": {"cautions": ["In this cell, halving or doubling the Gaussian changes the value at 100 K by 21%."]}}, "run_times": ["r²SCAN+rVV10 relaxation, perturbation theory and Allen–Feldman sums in our DFT code (112 atoms): 532 s on 16 vCPUs (AMD EPYC)."]}